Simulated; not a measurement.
{"material": "amorphous Ho₀.₇Ti₀.₃O₁.₂N₀.₃ on GaN", "family": "amorphous insulators on GaN and silicon carbide", "design": {"channel": "GaN", "host": "Ho", "guest": "Ti", "share": 0.3, "nitrogen": 0.2}, "what": "one periodic stack of amorphous Ho₀.₇Ti₀.₃O₁.₂N₀.₃ and GaN(0001), with two interfaces", "formula": "Ga120Ho30Ti13H18N134O59", "method": "Quenched from the melt with the learned potential PET-MAD, and partly relaxed in r²SCAN (our DFT code) with the channel's inner planes held. The barriers use this stack's line-up, HSE06 edges for the channel, and dielectric-dependent PBE0 edges for the vibrating glass. The channel is two mirrored halves, whose backs are capped with hydrogen and face each other across a gap.", "check_against_measurements": {"summary": "Barriers for holes were compared with 18 photoemission values from three groups, mostly of simple oxides on GaN. A change of insulator within one group's values was 0.63 eV off, against 1.03 eV for predicting no change, but among the metal oxides alone it was hardly better than predicting no change. Barriers for electrons failed the same check (1.6 eV off, no better than no change), and oxynitrides, the interface's own dipole and the other properties are unchecked.", "properties": {"barrier for holes": {"bar": "missed, with an error in a change of 0.63 eV, where 0.5 was allowed and predicting no change gives 1.03", "least_change_taken_as_resolved": "0.65 eV"}}, "failed": {"barrier for electrons": "an error in a change of 1.63 eV, against a bar of 0.50 and 1.60 for predicting no change"}}, "known_limit": "Against 12 measured cases on GaN and SiC, ten of this method's conduction edges were within about 0.8 eV, as often high as low. MgO's was about 3 eV too low, and that of an oxide of Al and Ti 1.5 eV too high. So a change in the barrier for electrons between insulators was no better than predicting none. Where our DFT code holds a lanthanide's 4f shell in the core, it uses pslibrary's PAW files with an added f projector. That projector was set by agreement with VASP, so a repeat in VASP isn't wholly independent.", "caveats": ["The learned potential treated Ho as Y. DFT has Ho with its 4f shell in the core, so the edges leave out any 4f levels.", "By our own rule, a cell is partly crystallised if its cations' strongest Bragg peak is over half a perfect crystal's. Glassy ones have 0.15 to 0.4 of it, and some lie between.", "The hybrid's gaps of these glasses can miss those of real films by about 2 eV either way. Silica's is 9.9 eV against a measured 8.9 (Afanas'ev and Stesmans, 2000), and MgO's barriers on GaN are 2.3 eV for holes and 0.1 for electrons, against a measured 1.2 and 2.8 (Supardan and colleagues, 2019)."], "quench_ps": 13.8, "partly_crystallised": false, "strongest_bragg_peak_of_the_cations": 0.238, "barriers_ev": {"electrons": 1.27, "holes": -0.141}, "r2scan_gap_at_one_k_point_ev": 0.975, "largest_force_left_ev_angstrom": 0.06, "structure_from_learned_potential": {"lattice_angstrom": [[9.567, 5.524, 0.0], [-9.567, 5.524, 0.0], [0.0, 0.0, 46.014]], "sites_fractional": [["Ga", 0.998, 0.5015, 0.6121], ["Ga", 0.1669, 0.8379, 0.6096], ["Ga", 0.9948, 0.0001, 0.607], ["Ga", 0.1658, 0.3374, 0.6011], ["Ga", 0.3331, 0.6699, 0.609], ["Ga", 0.3311, 0.1714, 0.6117], ["Ga", 0.5056, 0.5024, 0.6113], ["Ga", 0.6619, 0.8314, 0.6091], ["Ga", 0.499, 0.0027, 0.6078], ["Ga", 0.6677, 0.3343, 0.6121], ["Ga", 0.8371, 0.6703, 0.6065], ["Ga", 0.8271, 0.1608, 0.6105], ["N", 0.1637, 0.668, 0.5965], ["N", 0.3313, 0.005, 0.5962], ["N", 0.1643, 0.1686, 0.5954], ["N", 0.3368, 0.5021, 0.5958], ["N", 0.4967, 0.8341, 0.5945], ["N", 0.4999, 0.3337, 0.5971], ["N", 0.6676, 0.6683, 0.5952], ["N", 0.8287, 0.9975, 0.5948], ["N", 0.6667, 0.1704, 0.5954], ["N", 0.8337, 0.4997, 0.5959], ["N", 0.0034, 0.8386, 0.5943], ["N", 0.9955, 0.3329, 0.5964], ["Ga", 0.1657, 0.6666, 0.5538], ["Ga", 0.333, 0.0006, 0.5536], ["Ga", 0.1672, 0.1651, 0.5522], ["Ga", 0.3365, 0.5025, 0.5525], ["Ga", 0.5, 0.8338, 0.5528], ["Ga", 0.5007, 0.3333, 0.5543], ["Ga", 0.6665, 0.667, 0.5531], ["Ga", 0.832, 0.9994, 0.5529], ["Ga", 0.6666, 0.1679, 0.5534], ["Ga", 0.833, 0.4989, 0.5536], ["Ga", 0.0008, 0.8336, 0.5524], ["Ga", 0.9967, 0.3332, 0.5528], ["N", 0.0, 0.5, 0.5394], ["N", 0.1667, 0.8333, 0.5394], ["N", 0.0, 0.0, 0.5394], ["N", 0.1667, 0.3333, 0.5394], ["N", 0.3333, 0.6667, 0.5394], ["N", 0.3333, 0.1667, 0.5394], ["N", 0.5, 0.5, 0.5394], ["N", 0.6667, 0.8333, 0.5394], ["N", 0.5, 0.0, 0.5394], ["N", 0.6667, 0.3333, 0.5394], ["N", 0.8333, 0.6667, 0.5394], ["N", 0.8333, 0.1667, 0.5394], ["Ga", 0.0, 0.5, 0.4969], ["Ga", 0.1667, 0.8333, 0.4969], ["Ga", 0.0, 0.0, 0.4969], ["Ga", 0.1667, 0.3333, 0.4969], ["Ga", 0.3333, 0.6667, 0.4969], ["Ga", 0.3333, 0.1667, 0.4969], ["Ga", 0.5, 0.5, 0.4969], ["Ga", 0.6667, 0.8333, 0.4969], ["Ga", 0.5, 0.0, 0.4969], ["Ga", 0.6667, 0.3333, 0.4969], ["Ga", 0.8333, 0.6667, 0.4969], ["Ga", 0.8333, 0.1667, 0.4969], ["N", 0.1667, 0.6667, 0.483], ["N", 0.3333, 1.0, 0.483], ["N", 0.1667, 0.1667, 0.483], ["N", 0.3333, 0.5, 0.483], ["N", 0.5, 0.8333, 0.483], ["N", 0.5, 0.3333, 0.483], ["N", 0.6667, 0.6667, 0.483], ["N", 0.8333, 1.0, 0.483], ["N", 0.6667, 0.1667, 0.483], ["N", 0.8333, 0.5, 0.483], ["N", 0.0, 0.8333, 0.483], ["N", 1.0, 0.3333, 0.483], ["Ga", 0.1667, 0.6667, 0.4404], ["Ga", 0.3333, 1.0, 0.4404], ["Ga", 0.1667, 0.1667, 0.4404], ["Ga", 0.3333, 0.5, 0.4404], ["Ga", 0.5, 0.8333, 0.4404], ["Ga", 0.5, 0.3333, 0.4404], ["Ga", 0.6667, 0.6667, 0.4404], ["Ga", 0.8333, 1.0, 0.4404], ["Ga", 0.6667, 0.1667, 0.4404], ["Ga", 0.8333, 0.5, 0.4404], ["Ga", 0.0, 0.8333, 0.4404], ["Ga", 1.0, 0.3333, 0.4404], ["N", 0.0, 0.5, 0.4265], ["N", 0.1667, 0.8333, 0.4265], ["N", 0.0, 0.0, 0.4265], ["N", 0.1667, 0.3333, 0.4265], ["N", 0.3333, 0.6667, 0.4265], ["N", 0.3333, 0.1667, 0.4265], ["N", 0.5, 0.5, 0.4265], ["N", 0.6667, 0.8333, 0.4265], ["N", 0.5, 0.0, 0.4265], ["N", 0.6667, 0.3333, 0.4265], ["N", 0.8333, 0.6667, 0.4265], ["N", 0.8333, 0.1667, 0.4265], ["Ga", 0.0, 0.5, 0.384], ["Ga", 0.1667, 0.8333, 0.384], ["Ga", 0.0, 0.0, 0.384], ["Ga", 0.1667, 0.3333, 0.384], ["Ga", 0.3333, 0.6667, 0.384], ["Ga", 0.3333, 0.1667, 0.384], ["Ga", 0.5, 0.5, 0.384], ["Ga", 0.6667, 0.8333, 0.384], ["Ga", 0.5, 0.0, 0.384], ["Ga", 0.6667, 0.3333, 0.384], ["Ga", 0.8333, 0.6667, 0.384], ["Ga", 0.8333, 0.1667, 0.384], ["N", 0.1667, 0.6667, 0.3701], ["N", 0.3333, 1.0, 0.3701], ["N", 0.1667, 0.1667, 0.3701], ["N", 0.3333, 0.5, 0.3701], ["N", 0.5, 0.8333, 0.3701], ["N", 0.5, 0.3333, 0.3701], ["N", 0.6667, 0.6667, 0.3701], ["N", 0.8333, 1.0, 0.3701], ["N", 0.6667, 0.1667, 0.3701], ["N", 0.8333, 0.5, 0.3701], ["N", 0.0, 0.8333, 0.3701], ["N", 1.0, 0.3333, 0.3701], ["H", 0.3333, 1.0, 0.3479], ["H", 0.1667, 0.1667, 0.3479], ["H", 0.3333, 0.5, 0.3479], ["H", 0.5, 0.8333, 0.3479], ["H", 0.6667, 0.6667, 0.3479], ["H", 0.6667, 0.1667, 0.3479], ["H", 0.8333, 0.5, 0.3479], ["H", 0.0, 0.8333, 0.3479], ["H", 1.0, 0.3333, 0.3479], ["Ga", 0.0047, 0.4959, 0.9993], ["Ga", 0.177, 0.8324, 0.0003], ["Ga", 0.9996, 0.0021, 0.0102], ["Ga", 0.1626, 0.3232, 0.0004], ["Ga", 0.3362, 0.6604, 0.0073], ["Ga", 0.3368, 0.1576, 0.9959], ["Ga", 0.4919, 0.4943, 0.9983], ["Ga", 0.6677, 0.8193, 0.9965], ["Ga", 0.5067, 0.9935, 0.0005], ["Ga", 0.6651, 0.3357, 0.9973], ["Ga", 0.8479, 0.6723, 0.9989], ["Ga", 0.8364, 0.1738, 0.9935], ["N", 0.1689, 0.6632, 0.0144], ["N", 0.3411, 0.9969, 0.0141], ["N", 0.173, 0.1637, 0.0151], ["N", 0.3261, 0.4901, 0.0157], ["N", 0.5068, 0.8251, 0.0146], ["N", 0.496, 0.3284, 0.0128], ["N", 0.6728, 0.6598, 0.0128], ["N", 0.8284, 0.9986, 0.0117], ["N", 0.6701, 0.1688, 0.0118], ["N", 0.8394, 0.5006, 0.0123], ["N", 0.0094, 0.8368, 0.0146], ["N", 0.9985, 0.3282, 0.0136], ["Ga", 0.1653, 0.6658, 0.0573], ["Ga", 0.3348, 0.001, 0.0561], ["Ga", 0.171, 0.1691, 0.0575], ["Ga", 0.3328, 0.4972, 0.0577], ["Ga", 0.5021, 0.8337, 0.0572], ["Ga", 0.4997, 0.3323, 0.0552], ["Ga", 0.667, 0.6654, 0.0554], ["Ga", 0.829, 0.0005, 0.0562], ["Ga", 0.668, 0.1682, 0.055], ["Ga", 0.8332, 0.4993, 0.0555], ["Ga", 0.0005, 0.8311, 0.0577], ["Ga", 0.999, 0.332, 0.0558], ["N", 0.0, 0.5, 0.0704], ["N", 0.1667, 0.8333, 0.0704], ["N", 0.0, 0.0, 0.0704], ["N", 0.1667, 0.3333, 0.0704], ["N", 0.3333, 0.6667, 0.0704], ["N", 0.3333, 0.1667, 0.0704], ["N", 0.5, 0.5, 0.0704], ["N", 0.6667, 0.8333, 0.0704], ["N", 0.5, 0.0, 0.0704], ["N", 0.6667, 0.3333, 0.0704], ["N", 0.8333, 0.6667, 0.0704], ["N", 0.8333, 0.1667, 0.0704], ["Ga", 0.0, 0.5, 0.1129], ["Ga", 0.1667, 0.8333, 0.1129], ["Ga", 0.0, 0.0, 0.1129], ["Ga", 0.1667, 0.3333, 0.1129], ["Ga", 0.3333, 0.6667, 0.1129], ["Ga", 0.3333, 0.1667, 0.1129], ["Ga", 0.5, 0.5, 0.1129], ["Ga", 0.6667, 0.8333, 0.1129], ["Ga", 0.5, 0.0, 0.1129], ["Ga", 0.6667, 0.3333, 0.1129], ["Ga", 0.8333, 0.6667, 0.1129], ["Ga", 0.8333, 0.1667, 0.1129], ["N", 0.1667, 0.6667, 0.1268], ["N", 0.3333, 1.0, 0.1268], ["N", 0.1667, 0.1667, 0.1268], ["N", 0.3333, 0.5, 0.1268], ["N", 0.5, 0.8333, 0.1268], ["N", 0.5, 0.3333, 0.1268], ["N", 0.6667, 0.6667, 0.1268], ["N", 0.8333, 1.0, 0.1268], ["N", 0.6667, 0.1667, 0.1268], ["N", 0.8333, 0.5, 0.1268], ["N", 0.0, 0.8333, 0.1268], ["N", 1.0, 0.3333, 0.1268], ["Ga", 0.1667, 0.6667, 0.1693], ["Ga", 0.3333, 1.0, 0.1693], ["Ga", 0.1667, 0.1667, 0.1693], ["Ga", 0.3333, 0.5, 0.1693], ["Ga", 0.5, 0.8333, 0.1693], ["Ga", 0.5, 0.3333, 0.1693], ["Ga", 0.6667, 0.6667, 0.1693], ["Ga", 0.8333, 1.0, 0.1693], ["Ga", 0.6667, 0.1667, 0.1693], ["Ga", 0.8333, 0.5, 0.1693], ["Ga", 0.0, 0.8333, 0.1693], ["Ga", 1.0, 0.3333, 0.1693], ["N", 0.0, 0.5, 0.1832], ["N", 0.1667, 0.8333, 0.1832], ["N", 0.0, 0.0, 0.1832], ["N", 0.1667, 0.3333, 0.1832], ["N", 0.3333, 0.6667, 0.1832], ["N", 0.3333, 0.1667, 0.1832], ["N", 0.5, 0.5, 0.1832], ["N", 0.6667, 0.8333, 0.1832], ["N", 0.5, 0.0, 0.1832], ["N", 0.6667, 0.3333, 0.1832], ["N", 0.8333, 0.6667, 0.1832], ["N", 0.8333, 0.1667, 0.1832], ["Ga", 0.0, 0.5, 0.2258], ["Ga", 0.1667, 0.8333, 0.2258], ["Ga", 0.0, 0.0, 0.2258], ["Ga", 0.1667, 0.3333, 0.2258], ["Ga", 0.3333, 0.6667, 0.2258], ["Ga", 0.3333, 0.1667, 0.2258], ["Ga", 0.5, 0.5, 0.2258], ["Ga", 0.6667, 0.8333, 0.2258], ["Ga", 0.5, 0.0, 0.2258], ["Ga", 0.6667, 0.3333, 0.2258], ["Ga", 0.8333, 0.6667, 0.2258], ["Ga", 0.8333, 0.1667, 0.2258], ["N", 0.1667, 0.6667, 0.2397], ["N", 0.3333, 1.0, 0.2397], ["N", 0.1667, 0.1667, 0.2397], ["N", 0.3333, 0.5, 0.2397], ["N", 0.5, 0.8333, 0.2397], ["N", 0.5, 0.3333, 0.2397], ["N", 0.6667, 0.6667, 0.2397], ["N", 0.8333, 1.0, 0.2397], ["N", 0.6667, 0.1667, 0.2397], ["N", 0.8333, 0.5, 0.2397], ["N", 0.0, 0.8333, 0.2397], ["N", 1.0, 0.3333, 0.2397], ["H", 0.3333, 1.0, 0.2618], ["H", 0.1667, 0.1667, 0.2618], ["H", 0.3333, 0.5, 0.2618], ["H", 0.5, 0.8333, 0.2618], ["H", 0.6667, 0.6667, 0.2618], ["H", 0.6667, 0.1667, 0.2618], ["H", 0.8333, 0.5, 0.2618], ["H", 0.0, 0.8333, 0.2618], ["H", 1.0, 0.3333, 0.2618], ["O", 0.9434, 0.1034, 0.8669], ["O", 0.8915, 0.7135, 0.9587], ["O", 0.7634, 0.4461, 0.7688], ["Ho", 0.1584, 0.4134, 0.7351], ["Ho", 0.7715, 0.8721, 0.8537], ["Ho", 0.0232, 0.6516, 0.9279], ["N", 0.892, 0.7192, 0.7537], ["O", 0.6106, 0.3228, 0.8751], ["Ho", 0.3818, 0.1148, 0.7657], ["O", 0.8233, 0.4678, 0.7074], ["N", 0.2155, 0.4497, 0.917], ["N", 0.5685, 0.8259, 0.8297], ["Ho", 0.7388, 0.8008, 0.7335], ["Ho", 0.0447, 0.9285, 0.7985], ["N", 0.5374, 0.1699, 0.8008], ["O", 0.0692, 0.7216, 0.714], ["O", 0.4997, 0.0044, 0.6479], ["Ho", 0.501, 0.9081, 0.8717], ["Ti", 0.4436, 0.5691, 0.7766], ["N", 0.3046, 0.1206, 0.9555], ["O", 0.7329, 0.6594, 0.8475], ["O", 0.6788, 0.8032, 0.9564], ["O", 0.9887, 0.7105, 0.814], ["N", 0.3534, 0.3949, 0.7566], ["Ho", 0.1316, 0.1821, 0.6788], ["O", 0.6267, 0.8241, 0.6484], ["O", 0.3045, 0.3786, 0.6973], ["Ho", 0.4331, 0.6376, 0.9198], ["Ho", 0.2646, 0.761, 0.7443], ["Ho", 0.387, 0.0683, 0.6809], ["O", 0.5352, 0.5266, 0.6504], ["O", 0.4312, 0.5032, 0.814], ["O", 0.1345, 0.9969, 0.6964], ["Ti", 0.1131, 0.1167, 0.8705], ["N", 0.4594, 0.513, 0.9597], ["O", 0.1341, 0.8733, 0.9087], ["Ho", 0.8929, 0.2206, 0.8355], ["Ho", 0.4604, 0.6371, 0.6794], ["Ho", 0.176, 0.6761, 0.676], ["N", 0.3208, 0.6329, 0.7808], ["O", 0.9447, 0.3651, 0.9024], ["O", 0.0605, 0.9533, 0.849], ["Ho", 0.4965, 0.4586, 0.8594], ["Ti", 0.9075, 0.564, 0.7408], ["Ho", 0.3149, 0.3184, 0.9344], ["N", 0.8893, 0.0135, 0.8063], ["O", 0.7161, 0.9832, 0.7519], ["O", 0.9641, 0.9848, 0.7478], ["O", 0.5147, 0.4959, 0.905], ["O", 0.179, 0.9103, 0.7581], ["N", 0.8019, 0.1251, 0.6503], ["O", 0.5086, 0.9498, 0.9621], ["O", 0.2725, 0.6107, 0.7104], ["Ti", 0.0386, 0.3542, 0.937], ["Ti", 0.0004, 0.8575, 0.6673], ["O", 0.6528, 0.8564, 0.8935], ["O", 0.1741, 0.8214, 0.9607], ["Ho", 0.7571, 0.614, 0.7984], ["O", 0.6619, 0.372, 0.958], ["O", 0.8006, 0.1988, 0.7886], ["O", 0.3674, 0.8872, 0.7031], ["O", 0.3042, 0.1747, 0.651], ["Ti", 0.6441, 0.9862, 0.6662], ["Ti", 0.3966, 0.6684, 0.8286], ["O", 0.4344, 0.2204, 0.7198], ["Ho", 0.599, 0.9936, 0.7972], ["Ti", 0.0376, 0.8643, 0.7315], ["Ti", 0.8997, 0.0942, 0.7716], ["Ho", 0.8488, 0.3101, 0.6798], ["O", 0.1247, 0.2671, 0.9618], ["O", 0.3369, 0.7736, 0.9052], ["O", 0.3828, 0.0243, 0.86], ["O", 0.0625, 0.2662, 0.7719], ["Ho", 0.1679, 0.836, 0.8622], ["Ti", 0.4344, 0.387, 0.7224], ["Ti", 0.5704, 0.9747, 0.7267], ["O", 0.0192, 0.2809, 0.7004], ["O", 0.2684, 0.2646, 0.8535], ["O", 0.1604, 0.8465, 0.6509], ["Ho", 0.3643, 0.9619, 0.9324], ["O", 0.806, 0.5314, 0.9102], ["N", 0.2644, 0.7193, 0.8376], ["O", 0.0052, 0.4936, 0.6521], ["O", 0.0375, 0.6247, 0.8777], ["O", 0.6431, 0.1149, 0.6989], ["O", 0.6489, 0.417, 0.8226], ["O", 0.8797, 0.4139, 0.8263], ["O", 0.6324, 0.6841, 0.7719], ["Ho", 0.7245, 0.2956, 0.9198], ["O", 0.3227, 0.6535, 0.6483], ["O", 0.5835, 0.5634, 0.711], ["N", 0.6602, 0.1145, 0.845], ["O", 0.2328, 0.1212, 0.7956], ["O", 0.8728, 0.6957, 0.6461], ["Ho", 0.2232, 0.3046, 0.8063], ["O", 0.3958, 0.593, 0.8662], ["Ti", 0.7204, 0.3176, 0.7985], ["Ho", 0.8186, 0.5195, 0.8623], ["Ho", 0.6748, 0.5728, 0.9411], ["O", 0.5762, 0.0707, 0.9094], ["O", 0.8728, 0.7915, 0.6973], ["Ho", 0.1633, 0.5182, 0.8758], ["Ti", 0.54, 0.1809, 0.8458], ["O", 0.9954, 0.9977, 0.6479], ["O", 0.6898, 0.353, 0.6519], ["O", 0.0532, 0.5451, 0.7565], ["O", 0.0371, 0.5, 0.9589], ["O", 0.135, 0.1247, 0.9089], ["O", 0.5991, 0.8457, 0.7032], ["Ho", 0.0903, 0.5727, 0.8071], ["Ho", 0.7163, 0.5395, 0.6753], ["N", 0.8425, 0.1951, 0.952], ["Ho", 0.6907, 0.9849, 0.9347], ["Ho", 0.0856, 0.9688, 0.9438], ["N", 0.46, 0.9597, 0.7574], ["O", 0.1155, 0.4023, 0.8319]]}, "structure_after_r2scan": {"lattice_angstrom": [[9.567, 5.524, 0.0], [-9.567, 5.524, 0.0], [0.0, 0.0, 46.014]], "sites_fractional": [["Ga", 0.9983, 0.5018, 0.613], ["Ga", 0.1668, 0.8384, 0.6106], ["Ga", 0.9953, 0.0008, 0.608], ["Ga", 0.1666, 0.3381, 0.6017], ["Ga", 0.3332, 0.6704, 0.6101], ["Ga", 0.3316, 0.1722, 0.6127], ["Ga", 0.5058, 0.503, 0.6123], ["Ga", 0.6614, 0.8317, 0.6102], ["Ga", 0.4984, 0.0035, 0.6084], ["Ga", 0.6681, 0.3353, 0.6128], ["Ga", 0.8374, 0.6709, 0.6077], ["Ga", 0.8262, 0.1606, 0.6111], ["N", 0.164, 0.6686, 0.597], ["N", 0.331, 0.0055, 0.5966], ["N", 0.1648, 0.1687, 0.5957], ["N", 0.3376, 0.5035, 0.5963], ["N", 0.497, 0.8351, 0.5951], ["N", 0.5002, 0.3346, 0.5975], ["N", 0.668, 0.6692, 0.5959], ["N", 0.8289, 0.9975, 0.5954], ["N", 0.6663, 0.1708, 0.5957], ["N", 0.8344, 0.501, 0.5964], ["N", 0.0035, 0.839, 0.5949], ["N", 0.9957, 0.3332, 0.5968], ["Ga", 0.1657, 0.6669, 0.5542], ["Ga", 0.3329, 0.0007, 0.554], ["Ga", 0.1672, 0.1652, 0.5527], ["Ga", 0.3369, 0.5029, 0.553], ["Ga", 0.5, 0.8339, 0.5533], ["Ga", 0.5007, 0.3335, 0.5548], ["Ga", 0.6668, 0.6673, 0.5536], ["Ga", 0.8319, 0.9993, 0.5533], ["Ga", 0.6665, 0.168, 0.5538], ["Ga", 0.833, 0.4992, 0.5541], ["Ga", 0.0008, 0.8336, 0.5529], ["Ga", 0.9966, 0.3333, 0.5532], ["N", 0.0, 0.5, 0.5394], ["N", 0.1667, 0.8333, 0.5394], ["N", 0.0, 0.0, 0.5394], ["N", 0.1667, 0.3333, 0.5394], ["N", 0.3333, 0.6667, 0.5394], ["N", 0.3333, 0.1667, 0.5394], ["N", 0.5, 0.5, 0.5394], ["N", 0.6667, 0.8333, 0.5394], ["N", 0.5, 0.0, 0.5394], ["N", 0.6667, 0.3333, 0.5394], ["N", 0.8333, 0.6667, 0.5394], ["N", 0.8333, 0.1667, 0.5394], ["Ga", 0.0, 0.5, 0.4969], ["Ga", 0.1667, 0.8333, 0.4969], ["Ga", 0.0, 0.0, 0.4969], ["Ga", 0.1667, 0.3333, 0.4969], ["Ga", 0.3333, 0.6667, 0.4969], ["Ga", 0.3333, 0.1667, 0.4969], ["Ga", 0.5, 0.5, 0.4969], ["Ga", 0.6667, 0.8333, 0.4969], ["Ga", 0.5, 0.0, 0.4969], ["Ga", 0.6667, 0.3333, 0.4969], ["Ga", 0.8333, 0.6667, 0.4969], ["Ga", 0.8333, 0.1667, 0.4969], ["N", 0.1667, 0.6667, 0.483], ["N", 0.3333, 1.0, 0.483], ["N", 0.1667, 0.1667, 0.483], ["N", 0.3333, 0.5, 0.483], ["N", 0.5, 0.8333, 0.483], ["N", 0.5, 0.3333, 0.483], ["N", 0.6667, 0.6667, 0.483], ["N", 0.8333, 1.0, 0.483], ["N", 0.6667, 0.1667, 0.483], ["N", 0.8333, 0.5, 0.483], ["N", 0.0, 0.8333, 0.483], ["N", 1.0, 0.3333, 0.483], ["Ga", 0.1667, 0.6667, 0.4404], ["Ga", 0.3333, 1.0, 0.4404], ["Ga", 0.1667, 0.1667, 0.4404], ["Ga", 0.3333, 0.5, 0.4404], ["Ga", 0.5, 0.8333, 0.4404], ["Ga", 0.5, 0.3333, 0.4404], ["Ga", 0.6667, 0.6667, 0.4404], ["Ga", 0.8333, 1.0, 0.4404], ["Ga", 0.6667, 0.1667, 0.4404], ["Ga", 0.8333, 0.5, 0.4404], ["Ga", 0.0, 0.8333, 0.4404], ["Ga", 1.0, 0.3333, 0.4404], ["N", 0.0, 0.5, 0.4265], ["N", 0.1667, 0.8333, 0.4265], ["N", 0.0, 0.0, 0.4265], ["N", 0.1667, 0.3333, 0.4265], ["N", 0.3333, 0.6667, 0.4265], ["N", 0.3333, 0.1667, 0.4265], ["N", 0.5, 0.5, 0.4265], ["N", 0.6667, 0.8333, 0.4265], ["N", 0.5, 0.0, 0.4265], ["N", 0.6667, 0.3333, 0.4265], ["N", 0.8333, 0.6667, 0.4265], ["N", 0.8333, 0.1667, 0.4265], ["Ga", 0.0, 0.5, 0.384], ["Ga", 0.1667, 0.8333, 0.384], ["Ga", 0.0, 0.0, 0.384], ["Ga", 0.1667, 0.3333, 0.384], ["Ga", 0.3333, 0.6667, 0.384], ["Ga", 0.3333, 0.1667, 0.384], ["Ga", 0.5, 0.5, 0.384], ["Ga", 0.6667, 0.8333, 0.384], ["Ga", 0.5, 0.0, 0.384], ["Ga", 0.6667, 0.3333, 0.384], ["Ga", 0.8333, 0.6667, 0.384], ["Ga", 0.8333, 0.1667, 0.384], ["N", 0.1667, 0.6667, 0.3701], ["N", 0.3333, 1.0, 0.3701], ["N", 0.1667, 0.1667, 0.3701], ["N", 0.3333, 0.5, 0.3701], ["N", 0.5, 0.8333, 0.3701], ["N", 0.5, 0.3333, 0.3701], ["N", 0.6667, 0.6667, 0.3701], ["N", 0.8333, 1.0, 0.3701], ["N", 0.6667, 0.1667, 0.3701], ["N", 0.8333, 0.5, 0.3701], ["N", 0.0, 0.8333, 0.3701], ["N", 1.0, 0.3333, 0.3701], ["H", 0.3333, 1.0, 0.3479], ["H", 0.1667, 0.1667, 0.3479], ["H", 0.3333, 0.5, 0.3479], ["H", 0.5, 0.8333, 0.3479], ["H", 0.6667, 0.6667, 0.3479], ["H", 0.6667, 0.1667, 0.3479], ["H", 0.8333, 0.5, 0.3479], ["H", 0.0, 0.8333, 0.3479], ["H", 1.0, 0.3333, 0.3479], ["Ga", 0.0027, 0.4974, 0.9993], ["Ga", 0.1746, 0.8334, 0.9998], ["Ga", 0.9989, 0.0031, 0.0097], ["Ga", 0.1604, 0.3248, 0.0003], ["Ga", 0.3361, 0.6614, 0.0058], ["Ga", 0.334, 0.1587, 0.9956], ["Ga", 0.4886, 0.4951, 0.998], ["Ga", 0.6667, 0.8213, 0.9967], ["Ga", 0.5035, 0.9941, 0.0004], ["Ga", 0.6636, 0.3379, 0.9972], ["Ga", 0.8452, 0.6732, 0.9985], ["Ga", 0.8339, 0.1746, 0.9934], ["N", 0.1687, 0.6646, 0.014], ["N", 0.3385, 0.9976, 0.014], ["N", 0.1711, 0.1652, 0.015], ["N", 0.3238, 0.491, 0.0157], ["N", 0.5055, 0.8265, 0.0145], ["N", 0.4947, 0.3298, 0.0127], ["N", 0.6707, 0.6607, 0.0127], ["N", 0.8282, 0.9999, 0.012], ["N", 0.6674, 0.1698, 0.0118], ["N", 0.8379, 0.5024, 0.0124], ["N", 0.0073, 0.8372, 0.0145], ["N", 0.9964, 0.3299, 0.0136], ["Ga", 0.1658, 0.666, 0.0567], ["Ga", 0.3345, 0.0011, 0.0558], ["Ga", 0.1708, 0.1693, 0.0572], ["Ga", 0.3326, 0.4978, 0.0574], ["Ga", 0.5018, 0.8336, 0.0568], ["Ga", 0.4993, 0.3325, 0.0549], ["Ga", 0.667, 0.6655, 0.0551], ["Ga", 0.8289, 0.0006, 0.0559], ["Ga", 0.6676, 0.1685, 0.0547], ["Ga", 0.8331, 0.4996, 0.0553], ["Ga", 0.0005, 0.8314, 0.0573], ["Ga", 0.9987, 0.3323, 0.0556], ["N", 0.0, 0.5, 0.0704], ["N", 0.1667, 0.8333, 0.0704], ["N", 0.0, 0.0, 0.0704], ["N", 0.1667, 0.3333, 0.0704], ["N", 0.3333, 0.6667, 0.0704], ["N", 0.3333, 0.1667, 0.0704], ["N", 0.5, 0.5, 0.0704], ["N", 0.6667, 0.8333, 0.0704], ["N", 0.5, 0.0, 0.0704], ["N", 0.6667, 0.3333, 0.0704], ["N", 0.8333, 0.6667, 0.0704], ["N", 0.8333, 0.1667, 0.0704], ["Ga", 0.0, 0.5, 0.1129], ["Ga", 0.1667, 0.8333, 0.1129], ["Ga", 0.0, 0.0, 0.1129], ["Ga", 0.1667, 0.3333, 0.1129], ["Ga", 0.3333, 0.6667, 0.1129], ["Ga", 0.3333, 0.1667, 0.1129], ["Ga", 0.5, 0.5, 0.1129], ["Ga", 0.6667, 0.8333, 0.1129], ["Ga", 0.5, 0.0, 0.1129], ["Ga", 0.6667, 0.3333, 0.1129], ["Ga", 0.8333, 0.6667, 0.1129], ["Ga", 0.8333, 0.1667, 0.1129], ["N", 0.1667, 0.6667, 0.1268], ["N", 0.3333, 1.0, 0.1268], ["N", 0.1667, 0.1667, 0.1268], ["N", 0.3333, 0.5, 0.1268], ["N", 0.5, 0.8333, 0.1268], ["N", 0.5, 0.3333, 0.1268], ["N", 0.6667, 0.6667, 0.1268], ["N", 0.8333, 1.0, 0.1268], ["N", 0.6667, 0.1667, 0.1268], ["N", 0.8333, 0.5, 0.1268], ["N", 0.0, 0.8333, 0.1268], ["N", 1.0, 0.3333, 0.1268], ["Ga", 0.1667, 0.6667, 0.1693], ["Ga", 0.3333, 1.0, 0.1693], ["Ga", 0.1667, 0.1667, 0.1693], ["Ga", 0.3333, 0.5, 0.1693], ["Ga", 0.5, 0.8333, 0.1693], ["Ga", 0.5, 0.3333, 0.1693], ["Ga", 0.6667, 0.6667, 0.1693], ["Ga", 0.8333, 1.0, 0.1693], ["Ga", 0.6667, 0.1667, 0.1693], ["Ga", 0.8333, 0.5, 0.1693], ["Ga", 0.0, 0.8333, 0.1693], ["Ga", 1.0, 0.3333, 0.1693], ["N", 0.0, 0.5, 0.1832], ["N", 0.1667, 0.8333, 0.1832], ["N", 0.0, 0.0, 0.1832], ["N", 0.1667, 0.3333, 0.1832], ["N", 0.3333, 0.6667, 0.1832], ["N", 0.3333, 0.1667, 0.1832], ["N", 0.5, 0.5, 0.1832], ["N", 0.6667, 0.8333, 0.1832], ["N", 0.5, 0.0, 0.1832], ["N", 0.6667, 0.3333, 0.1832], ["N", 0.8333, 0.6667, 0.1832], ["N", 0.8333, 0.1667, 0.1832], ["Ga", 0.0, 0.5, 0.2258], ["Ga", 0.1667, 0.8333, 0.2258], ["Ga", 0.0, 0.0, 0.2258], ["Ga", 0.1667, 0.3333, 0.2258], ["Ga", 0.3333, 0.6667, 0.2258], ["Ga", 0.3333, 0.1667, 0.2258], ["Ga", 0.5, 0.5, 0.2258], ["Ga", 0.6667, 0.8333, 0.2258], ["Ga", 0.5, 0.0, 0.2258], ["Ga", 0.6667, 0.3333, 0.2258], ["Ga", 0.8333, 0.6667, 0.2258], ["Ga", 0.8333, 0.1667, 0.2258], ["N", 0.1667, 0.6667, 0.2397], ["N", 0.3333, 1.0, 0.2397], ["N", 0.1667, 0.1667, 0.2397], ["N", 0.3333, 0.5, 0.2397], ["N", 0.5, 0.8333, 0.2397], ["N", 0.5, 0.3333, 0.2397], ["N", 0.6667, 0.6667, 0.2397], ["N", 0.8333, 1.0, 0.2397], ["N", 0.6667, 0.1667, 0.2397], ["N", 0.8333, 0.5, 0.2397], ["N", 0.0, 0.8333, 0.2397], ["N", 1.0, 0.3333, 0.2397], ["H", 0.3333, 1.0, 0.2618], ["H", 0.1667, 0.1667, 0.2618], ["H", 0.3333, 0.5, 0.2618], ["H", 0.5, 0.8333, 0.2618], ["H", 0.6667, 0.6667, 0.2618], ["H", 0.6667, 0.1667, 0.2618], ["H", 0.8333, 0.5, 0.2618], ["H", 0.0, 0.8333, 0.2618], ["H", 1.0, 0.3333, 0.2618], ["O", 0.9387, 0.1058, 0.8668], ["O", 0.8854, 0.715, 0.9586], ["O", 0.761, 0.4482, 0.7697], ["Ho", 0.1566, 0.4119, 0.735], ["Ho", 0.7618, 0.8731, 0.8535], ["Ho", 0.015, 0.6518, 0.9276], ["N", 0.8874, 0.7161, 0.7545], ["O", 0.6068, 0.327, 0.8756], ["Ho", 0.3748, 0.1135, 0.7665], ["O", 0.8181, 0.4653, 0.7077], ["N", 0.2068, 0.4531, 0.9172], ["N", 0.5603, 0.8286, 0.8308], ["Ho", 0.7369, 0.8019, 0.7346], ["Ho", 0.0388, 0.9303, 0.7987], ["N", 0.5317, 0.1685, 0.8015], ["O", 0.0651, 0.7205, 0.7147], ["O", 0.4958, 0.0054, 0.6485], ["Ho", 0.4963, 0.911, 0.872], ["Ti", 0.4419, 0.5733, 0.7773], ["N", 0.2987, 0.1237, 0.9555], ["O", 0.7254, 0.6609, 0.8482], ["O", 0.6775, 0.8088, 0.9569], ["O", 0.9802, 0.7095, 0.8152], ["N", 0.3523, 0.3976, 0.7574], ["Ho", 0.1312, 0.1817, 0.6798], ["O", 0.6234, 0.8249, 0.6495], ["O", 0.2985, 0.3782, 0.6986], ["Ho", 0.4245, 0.6377, 0.9181], ["Ho", 0.2598, 0.7595, 0.7446], ["Ho", 0.3842, 0.0681, 0.6823], ["O", 0.5328, 0.5269, 0.6515], ["O", 0.4268, 0.5059, 0.8146], ["O", 0.1349, 0.9993, 0.6974], ["Ti", 0.1084, 0.1194, 0.87], ["N", 0.4523, 0.5154, 0.9598], ["O", 0.1287, 0.8731, 0.9085], ["Ho", 0.8874, 0.2201, 0.835], ["Ho", 0.4583, 0.6379, 0.6805], ["Ho", 0.1755, 0.6778, 0.6769], ["N", 0.3167, 0.6344, 0.7816], ["O", 0.9361, 0.3705, 0.9031], ["O", 0.0587, 0.9566, 0.8488], ["Ho", 0.4905, 0.4603, 0.8595], ["Ti", 0.9028, 0.5609, 0.7413], ["Ho", 0.3067, 0.3207, 0.934], ["N", 0.8837, 0.0163, 0.8073], ["O", 0.7116, 0.983, 0.7526], ["O", 0.958, 0.9804, 0.7497], ["O", 0.5044, 0.4936, 0.9052], ["O", 0.1743, 0.9071, 0.7596], ["N", 0.7982, 0.1271, 0.651], ["O", 0.4978, 0.9465, 0.9622], ["O", 0.2692, 0.6109, 0.7111], ["Ti", 0.0311, 0.3575, 0.9369], ["Ti", 1.0, 0.8591, 0.6686], ["O", 0.6472, 0.8597, 0.8936], ["O", 0.1683, 0.8235, 0.9604], ["Ho", 0.7541, 0.6147, 0.799], ["O", 0.6625, 0.3796, 0.9582], ["O", 0.7942, 0.1984, 0.7895], ["O", 0.3608, 0.8849, 0.7034], ["O", 0.3048, 0.1765, 0.652], ["Ti", 0.6405, 0.9886, 0.6666], ["Ti", 0.3888, 0.6698, 0.829], ["O", 0.4285, 0.2178, 0.721], ["Ho", 0.5957, 0.9951, 0.7972], ["Ti", 0.033, 0.8607, 0.7327], ["Ti", 0.8958, 0.0954, 0.7723], ["Ho", 0.847, 0.3117, 0.6803], ["O", 0.1215, 0.2732, 0.9619], ["O", 0.3343, 0.7773, 0.9054], ["O", 0.378, 0.0247, 0.8616], ["O", 0.0596, 0.2676, 0.7722], ["Ho", 0.1616, 0.8369, 0.8619], ["Ti", 0.4313, 0.3868, 0.7231], ["Ti", 0.5656, 0.9733, 0.7274], ["O", 0.0145, 0.2786, 0.701], ["O", 0.2647, 0.2696, 0.8534], ["O", 0.1593, 0.8464, 0.6518], ["Ho", 0.3584, 0.962, 0.9316], ["O", 0.7988, 0.5351, 0.91], ["N", 0.254, 0.7161, 0.8384], ["O", 0.0043, 0.4933, 0.653], ["O", 0.0317, 0.6273, 0.8784], ["O", 0.638, 0.1142, 0.699], ["O", 0.6448, 0.4184, 0.8233], ["O", 0.8742, 0.414, 0.8272], ["O", 0.6329, 0.6902, 0.7735], ["Ho", 0.7179, 0.2993, 0.9191], ["O", 0.3206, 0.6533, 0.6493], ["O", 0.5814, 0.5637, 0.7118], ["N", 0.6572, 0.1177, 0.8464], ["O", 0.2261, 0.122, 0.796], ["O", 0.8692, 0.6959, 0.6473], ["Ho", 0.2202, 0.3082, 0.8062], ["O", 0.3868, 0.5922, 0.867], ["Ti", 0.7147, 0.3189, 0.7994], ["Ho", 0.8133, 0.5232, 0.8623], ["Ho", 0.6676, 0.5742, 0.9406], ["O", 0.5695, 0.0738, 0.9102], ["O", 0.8719, 0.7958, 0.6982], ["Ho", 0.1536, 0.5183, 0.8753], ["Ti", 0.5349, 0.1809, 0.8465], ["O", 0.9975, 0.0011, 0.6488], ["O", 0.6889, 0.355, 0.6526], ["O", 0.0503, 0.5448, 0.757], ["O", 0.0282, 0.5022, 0.959], ["O", 0.1318, 0.1255, 0.9086], ["O", 0.5921, 0.841, 0.7047], ["Ho", 0.0815, 0.5714, 0.8073], ["Ho", 0.7135, 0.5397, 0.6761], ["N", 0.8354, 0.1947, 0.9522], ["Ho", 0.6801, 0.985, 0.9348], ["Ho", 0.0826, 0.969, 0.9428], ["N", 0.4558, 0.9591, 0.7579], ["O", 0.1089, 0.4024, 0.8318]]}, "definitions": "The barrier for holes is the channel's valence edge less the insulator's, and that for electrons is the insulator's conduction edge less the channel's. By our own rule, the glass's valence edge passes over one filled level for every 20 anions, which in oxides usually puts it 0.2 to 0.7 eV under the highest, and with nitrogen can put it further. Its conduction edge passes over up to as many empty levels that are spread over fewer than ten atoms.", "run_times": ["r²SCAN and HSE06 on the channel's crystal in our DFT code (4 atoms): 11 s on 16 vCPUs (Intel Xeon).", "melt, quench and vibrations of the glass with PET-MAD, 6 runs (100 atoms): 1,833 to 1,997 s each on 4 vCPUs (AMD EPYC).", "r²SCAN relaxation of the glass in our DFT code, 6 runs (100 atoms): 248 to 917 s each on 16 vCPUs (AMD EPYC, Intel Xeon).", "levels of the glass in our DFT code, once with HSE06 and twice with dielectric-dependent PBE0, 6 runs (100 atoms): 270 to 608 s each on 16 vCPUs (AMD EPYC, Intel Xeon).", "melt and quench of the insulator on the channel with PET-MAD, 10 runs (284 atoms): 1,240 to 1,895 s each on 16 vCPUs (AMD EPYC).", "r²SCAN relaxation of the stack in our DFT code, 10 runs (374 atoms): 400 to 1,281 s each on 16 vCPUs (AMD EPYC, Intel Xeon)."]}